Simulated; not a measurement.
{"series": "A free film of a compound in the phase monoclinic (P2₁/c) with (011) faces, 8 layers of cations thick, at its crystal's own lattice, with 3 × (O replaced by 2 F) on each face of the cell", "what_changes": "the compound", "about": "These values are gathered from the members' own records, and the series may have further members that aren't given here. A pair of members is compared in the methods that have both. The methods disagree on it if two put it in opposite orders, each by more than any stated margin, and it's otherwise too close to tell if one is within that margin. Signs are counted likewise. A percentage is null where the mean size is within the margin. Agreement between methods doesn't show that they're right.", "quantities": [{"quantity": "the mean surface energy of its two faces, against free HF and H2O at 0 K, in J/m²", "methods_and_checks": ["Single points, in VASP unless another code is named, on r²SCAN+rVV10 structures that the learned potential PET-MAD searched, at 0 K with static nuclei. One-shot HSE06 is HSE06's energy and levels on r²SCAN+rVV10's orbitals, without self-consistency. It hasn't been checked against measurements. A search with twice the effort, from another seed, found a lower form, by over 0.02 J/m², in 3 of 34 films with an ending or moved ions that keep their phase. The largest gain was 0.09 J/m², or 8% of their mean surface energy. The records give the forms so found, but a film with no such start may have missed as much."], "members": [{"member": "HfO2", "note": "It lies on another cut of the crystal than the one that breaks the fewest bonds, on which it ended higher or left its phase. Its cut leaves part of a rumpled layer on each face, so each of its layers here joins parts of two. Like films may lie on either cut, and a difference between them can be mainly due to that. The bare film that its change counts from lies on another cut of the crystal, so that change includes rearranging the film from one cut to the other. Its cut leaves two unlike faces.", "r²SCAN+rVV10": -1.037, "r²SCAN": -1.202, "PBEsol": -0.988, "LDA": -1.088, "one-shot HSE06": -1.061}, {"member": "ZrO2", "note": "It lies on another cut of the crystal than the one that breaks the fewest bonds, on which it ended higher or left its phase. Its cut leaves part of a rumpled layer on each face, so each of its layers here joins parts of two. Like films may lie on either cut, and a difference between them can be mainly due to that. The bare film that its change counts from lies on another cut of the crystal, so that change includes rearranging the film from one cut to the other. Its cut leaves two unlike faces.", "r²SCAN+rVV10": -1.092, "r²SCAN": -1.241, "PBEsol": -1.031, "LDA": -1.129, "one-shot HSE06": -1.111}, {"member": "Hf0.5Zr0.5O2", "note": "It lies on another cut of the crystal than the one that breaks the fewest bonds, on which it ended higher or left its phase. Its cut leaves part of a rumpled layer on each face, so each of its layers here joins parts of two. Like films may lie on either cut, and a difference between them can be mainly due to that. The bare film that its change counts from lies on another cut of the crystal, so that change includes rearranging the film from one cut to the other. Its cut leaves two unlike faces.", "r²SCAN+rVV10": -1.068, "r²SCAN": -1.225, "PBEsol": -1.012, "LDA": -1.113, "one-shot HSE06": -1.087}], "agreement": {"margin": 0.02, "all methods": {"on_each_member's_sign": {"agree": 3, "disagree": 0}, "on_each_pair's_order": {"agree": 2, "disagree": 0, "too_close_to_tell": 1}}, "r²SCAN against r²SCAN+rVV10": {"on_each_member's_sign": {"agree": 3, "disagree": 0}, "on_each_pair's_order": {"agree": 2, "disagree": 0, "too_close_to_tell": 1}, "mean_difference": -0.157, "mean_absolute_difference_as_percent_of_the_mean_size": 14.7, "mean_absolute_difference_in_changes_between_members_as_percent_of_their_mean_size": 29.1}, "PBEsol against r²SCAN+rVV10": {"on_each_member's_sign": {"agree": 3, "disagree": 0}, "on_each_pair's_order": {"agree": 2, "disagree": 0, "too_close_to_tell": 1}, "mean_difference": 0.0553, "mean_absolute_difference_as_percent_of_the_mean_size": 5.2, "mean_absolute_difference_in_changes_between_members_as_percent_of_their_mean_size": 21.8}, "LDA against r²SCAN+rVV10": {"on_each_member's_sign": {"agree": 3, "disagree": 0}, "on_each_pair's_order": {"agree": 2, "disagree": 0, "too_close_to_tell": 1}, "mean_difference": -0.0443, "mean_absolute_difference_as_percent_of_the_mean_size": 4.2, "mean_absolute_difference_in_changes_between_members_as_percent_of_their_mean_size": 25.5}, "one-shot HSE06 against r²SCAN+rVV10": {"on_each_member's_sign": {"agree": 3, "disagree": 0}, "on_each_pair's_order": {"agree": 3, "disagree": 0}, "mean_difference": -0.0207, "mean_absolute_difference_as_percent_of_the_mean_size": 1.9, "mean_absolute_difference_in_changes_between_members_as_percent_of_their_mean_size": 9.1}}}, {"quantity": "the film's energy over the compound's usual crystal, against free HF and H2O at 0 K, in meV per cation", "methods_and_checks": ["Single points, in VASP unless another code is named, on r²SCAN+rVV10 structures that the learned potential PET-MAD searched, at 0 K with static nuclei. One-shot HSE06 is HSE06's energy and levels on r²SCAN+rVV10's orbitals, without self-consistency. It hasn't been checked against measurements. A search with twice the effort, from another seed, found a lower form, by over 0.02 J/m², in 3 of 34 films with an ending or moved ions that keep their phase. The largest gain was 0.09 J/m², or 8% of their mean surface energy. The records give the forms so found, but a film with no such start may have missed as much."], "members": [{"member": "HfO2", "note": "It lies on another cut of the crystal than the one that breaks the fewest bonds, on which it ended higher or left its phase. Its cut leaves part of a rumpled layer on each face, so each of its layers here joins parts of two. Like films may lie on either cut, and a difference between them can be mainly due to that. The bare film that its change counts from lies on another cut of the crystal, so that change includes rearranging the film from one cut to the other. Its cut leaves two unlike faces.", "r²SCAN+rVV10": -301.5, "r²SCAN": -349.4, "PBEsol": -287.3, "LDA": -316.4, "one-shot HSE06": -308.5}, {"member": "ZrO2", "note": "It lies on another cut of the crystal than the one that breaks the fewest bonds, on which it ended higher or left its phase. Its cut leaves part of a rumpled layer on each face, so each of its layers here joins parts of two. Like films may lie on either cut, and a difference between them can be mainly due to that. The bare film that its change counts from lies on another cut of the crystal, so that change includes rearranging the film from one cut to the other. Its cut leaves two unlike faces.", "r²SCAN+rVV10": -323.1, "r²SCAN": -367.4, "PBEsol": -305.2, "LDA": -334.2, "one-shot HSE06": -328.9}, {"member": "Hf0.5Zr0.5O2", "note": "It lies on another cut of the crystal than the one that breaks the fewest bonds, on which it ended higher or left its phase. Its cut leaves part of a rumpled layer on each face, so each of its layers here joins parts of two. Like films may lie on either cut, and a difference between them can be mainly due to that. The bare film that its change counts from lies on another cut of the crystal, so that change includes rearranging the film from one cut to the other. Its cut leaves two unlike faces.", "r²SCAN+rVV10": -313.4, "r²SCAN": -359.1, "PBEsol": -296.7, "LDA": -326.3, "one-shot HSE06": -318.8}], "agreement": {"margin": 3.0, "all methods": {"on_each_member's_sign": {"agree": 3, "disagree": 0}, "on_each_pair's_order": {"agree": 3, "disagree": 0}}, "r²SCAN against r²SCAN+rVV10": {"on_each_member's_sign": {"agree": 3, "disagree": 0}, "on_each_pair's_order": {"agree": 3, "disagree": 0}, "mean_difference": -46.0, "mean_absolute_difference_as_percent_of_the_mean_size": 14.7, "mean_absolute_difference_in_changes_between_members_as_percent_of_their_mean_size": 16.7}, "PBEsol against r²SCAN+rVV10": {"on_each_member's_sign": {"agree": 3, "disagree": 0}, "on_each_pair's_order": {"agree": 3, "disagree": 0}, "mean_difference": 16.3, "mean_absolute_difference_as_percent_of_the_mean_size": 5.2, "mean_absolute_difference_in_changes_between_members_as_percent_of_their_mean_size": 17.1}, "LDA against r²SCAN+rVV10": {"on_each_member's_sign": {"agree": 3, "disagree": 0}, "on_each_pair's_order": {"agree": 3, "disagree": 0}, "mean_difference": -13.0, "mean_absolute_difference_as_percent_of_the_mean_size": 4.1, "mean_absolute_difference_in_changes_between_members_as_percent_of_their_mean_size": 17.6}, "one-shot HSE06 against r²SCAN+rVV10": {"on_each_member's_sign": {"agree": 3, "disagree": 0}, "on_each_pair's_order": {"agree": 3, "disagree": 0}, "mean_difference": -6.07, "mean_absolute_difference_as_percent_of_the_mean_size": 1.9, "mean_absolute_difference_in_changes_between_members_as_percent_of_their_mean_size": 7.4}}}, {"quantity": "the film's gap, in eV", "methods_and_checks": ["Single points, in VASP unless another code is named, on r²SCAN+rVV10 structures that the learned potential PET-MAD searched, at 0 K with static nuclei. One-shot HSE06 is HSE06's energy and levels on r²SCAN+rVV10's orbitals, without self-consistency. The crystals' ionisation energies in HSE06, one-shot or self-consistent, against 9 from photoemission on oxides and GaN: 7% off on average (our mark is 10%), and 3 are too large in size; the changes between them are 71% off (mark 50%), and 24 of 27 go the right way. This missed our marks. A search with twice the effort, from another seed, found a lower form, by over 0.02 J/m², in 3 of 34 films with an ending or moved ions that keep their phase. The largest gain was 0.09 J/m², or 8% of their mean surface energy. The records give the forms so found, but a film with no such start may have missed as much. One-shot gaps are wider than self-consistent ones by 10% in TiO2, 32% in CeO2, and within 5% of them in our other compounds that had both."], "members": [{"member": "HfO2", "note": "It lies on another cut of the crystal than the one that breaks the fewest bonds, on which it ended higher or left its phase. Its cut leaves part of a rumpled layer on each face, so each of its layers here joins parts of two. Like films may lie on either cut, and a difference between them can be mainly due to that. The bare film that its change counts from lies on another cut of the crystal, so that change includes rearranging the film from one cut to the other. Its cut leaves two unlike faces.", "r²SCAN+rVV10": 4.75, "one-shot HSE06": 5.97}, {"member": "ZrO2", "note": "It lies on another cut of the crystal than the one that breaks the fewest bonds, on which it ended higher or left its phase. Its cut leaves part of a rumpled layer on each face, so each of its layers here joins parts of two. Like films may lie on either cut, and a difference between them can be mainly due to that. The bare film that its change counts from lies on another cut of the crystal, so that change includes rearranging the film from one cut to the other. Its cut leaves two unlike faces.", "r²SCAN+rVV10": 4.33, "one-shot HSE06": 5.51}, {"member": "Hf0.5Zr0.5O2", "note": "It lies on another cut of the crystal than the one that breaks the fewest bonds, on which it ended higher or left its phase. Its cut leaves part of a rumpled layer on each face, so each of its layers here joins parts of two. Like films may lie on either cut, and a difference between them can be mainly due to that. The bare film that its change counts from lies on another cut of the crystal, so that change includes rearranging the film from one cut to the other. Its cut leaves two unlike faces.", "r²SCAN+rVV10": 4.45, "one-shot HSE06": 5.65}], "agreement": {"margin": 0.05, "one-shot HSE06 against r²SCAN+rVV10": {"on_each_member's_sign": {"agree": 3, "disagree": 0}, "on_each_pair's_order": {"agree": 3, "disagree": 0}, "mean_difference": 1.2, "mean_absolute_difference_as_percent_of_the_mean_size": 26.6, "mean_absolute_difference_in_changes_between_members_as_percent_of_their_mean_size": 9.5}}}, {"quantity": "the crystal's ionisation energy through the film's faces, as their mean, in eV", "methods_and_checks": ["Single points, in VASP unless another code is named, on r²SCAN+rVV10 structures that the learned potential PET-MAD searched, at 0 K with static nuclei. One-shot HSE06 is HSE06's energy and levels on r²SCAN+rVV10's orbitals, without self-consistency. The crystals' ionisation energies in HSE06, one-shot or self-consistent, against 9 from photoemission on oxides and GaN: 7% off on average (our mark is 10%), and 3 are too large in size; the changes between them are 71% off (mark 50%), and 24 of 27 go the right way. This missed our marks. A search with twice the effort, from another seed, found a lower form, by over 0.02 J/m², in 3 of 34 films with an ending or moved ions that keep their phase. The largest gain was 0.09 J/m², or 8% of their mean surface energy. The records give the forms so found, but a film with no such start may have missed as much. One-shot gaps are wider than self-consistent ones by 10% in TiO2, 32% in CeO2, and within 5% of them in our other compounds that had both."], "members": [{"member": "HfO2", "note": "It lies on another cut of the crystal than the one that breaks the fewest bonds, on which it ended higher or left its phase. Its cut leaves part of a rumpled layer on each face, so each of its layers here joins parts of two. Like films may lie on either cut, and a difference between them can be mainly due to that. The bare film that its change counts from lies on another cut of the crystal, so that change includes rearranging the film from one cut to the other. Its cut leaves two unlike faces.", "r²SCAN+rVV10": 9.08, "one-shot HSE06": 9.82}, {"member": "ZrO2", "note": "It lies on another cut of the crystal than the one that breaks the fewest bonds, on which it ended higher or left its phase. Its cut leaves part of a rumpled layer on each face, so each of its layers here joins parts of two. Like films may lie on either cut, and a difference between them can be mainly due to that. The bare film that its change counts from lies on another cut of the crystal, so that change includes rearranging the film from one cut to the other. Its cut leaves two unlike faces.", "r²SCAN+rVV10": 9.0, "one-shot HSE06": 9.73}, {"member": "Hf0.5Zr0.5O2", "note": "It lies on another cut of the crystal than the one that breaks the fewest bonds, on which it ended higher or left its phase. Its cut leaves part of a rumpled layer on each face, so each of its layers here joins parts of two. Like films may lie on either cut, and a difference between them can be mainly due to that. The bare film that its change counts from lies on another cut of the crystal, so that change includes rearranging the film from one cut to the other. Its cut leaves two unlike faces.", "r²SCAN+rVV10": 9.04, "one-shot HSE06": 9.77}], "agreement": {"margin": 0.05, "one-shot HSE06 against r²SCAN+rVV10": {"on_each_member's_sign": {"agree": 3, "disagree": 0}, "on_each_pair's_order": {"agree": 1, "disagree": 0, "too_close_to_tell": 2}, "mean_difference": 0.733, "mean_absolute_difference_as_percent_of_the_mean_size": 8.1, "mean_absolute_difference_in_changes_between_members_as_percent_of_their_mean_size": 12.5}}}, {"quantity": "the energy of the change from the bare film, against free HF and H2O at 0 K, in eV for each (O replaced by 2 F)", "methods_and_checks": ["Single points, in VASP unless another code is named, on r²SCAN+rVV10 structures that the learned potential PET-MAD searched, at 0 K with static nuclei. One-shot HSE06 is HSE06's energy and levels on r²SCAN+rVV10's orbitals, without self-consistency. It hasn't been checked against measurements. A search with twice the effort, from another seed, found a lower form, by over 0.02 J/m², in 3 of 34 films with an ending or moved ions that keep their phase. The largest gain was 0.09 J/m², or 8% of their mean surface energy. The records give the forms so found, but a film with no such start may have missed as much."], "members": [{"member": "HfO2", "note": "It lies on another cut of the crystal than the one that breaks the fewest bonds, on which it ended higher or left its phase. Its cut leaves part of a rumpled layer on each face, so each of its layers here joins parts of two. Like films may lie on either cut, and a difference between them can be mainly due to that. The bare film that its change counts from lies on another cut of the crystal, so that change includes rearranging the film from one cut to the other. Its cut leaves two unlike faces.", "r²SCAN+rVV10": -2.342, "r²SCAN": -2.29, "PBEsol": -2.034, "LDA": -2.265, "one-shot HSE06": -2.075}, {"member": "ZrO2", "note": "It lies on another cut of the crystal than the one that breaks the fewest bonds, on which it ended higher or left its phase. Its cut leaves part of a rumpled layer on each face, so each of its layers here joins parts of two. Like films may lie on either cut, and a difference between them can be mainly due to that. The bare film that its change counts from lies on another cut of the crystal, so that change includes rearranging the film from one cut to the other. Its cut leaves two unlike faces.", "r²SCAN+rVV10": -2.283, "r²SCAN": -2.234, "PBEsol": -1.99, "LDA": -2.224, "one-shot HSE06": -2.05}, {"member": "Hf0.5Zr0.5O2", "note": "It lies on another cut of the crystal than the one that breaks the fewest bonds, on which it ended higher or left its phase. Its cut leaves part of a rumpled layer on each face, so each of its layers here joins parts of two. Like films may lie on either cut, and a difference between them can be mainly due to that. The bare film that its change counts from lies on another cut of the crystal, so that change includes rearranging the film from one cut to the other. Its cut leaves two unlike faces.", "r²SCAN+rVV10": -2.312, "r²SCAN": -2.261, "PBEsol": -2.011, "LDA": -2.244, "one-shot HSE06": -2.06}], "agreement": {"margin": 0.03, "all methods": {"on_each_member's_sign": {"agree": 3, "disagree": 0}, "on_each_pair's_order": {"agree": 0, "disagree": 0, "too_close_to_tell": 3}}, "r²SCAN against r²SCAN+rVV10": {"on_each_member's_sign": {"agree": 3, "disagree": 0}, "on_each_pair's_order": {"agree": 1, "disagree": 0, "too_close_to_tell": 2}, "mean_difference": 0.0507, "mean_absolute_difference_as_percent_of_the_mean_size": 2.2, "mean_absolute_difference_in_changes_between_members_as_percent_of_their_mean_size": 5.1}, "PBEsol against r²SCAN+rVV10": {"on_each_member's_sign": {"agree": 3, "disagree": 0}, "on_each_pair's_order": {"agree": 1, "disagree": 0, "too_close_to_tell": 2}, "mean_difference": 0.301, "mean_absolute_difference_as_percent_of_the_mean_size": 13.0, "mean_absolute_difference_in_changes_between_members_as_percent_of_their_mean_size": 25.4}, "LDA against r²SCAN+rVV10": {"on_each_member's_sign": {"agree": 3, "disagree": 0}, "on_each_pair's_order": {"agree": 1, "disagree": 0, "too_close_to_tell": 2}, "mean_difference": 0.068, "mean_absolute_difference_as_percent_of_the_mean_size": 2.9, "mean_absolute_difference_in_changes_between_members_as_percent_of_their_mean_size": 30.5}, "one-shot HSE06 against r²SCAN+rVV10": {"on_each_member's_sign": {"agree": 3, "disagree": 0}, "on_each_pair's_order": {"agree": 0, "disagree": 0, "too_close_to_tell": 3}, "mean_difference": 0.251, "mean_absolute_difference_as_percent_of_the_mean_size": 10.8, "mean_absolute_difference_in_changes_between_members_as_percent_of_their_mean_size": 57.6}}}, {"quantity": "the mean surface stress, in N/m", "methods_and_checks": ["Single points, in VASP unless another code is named, on r²SCAN+rVV10 structures that the learned potential PET-MAD searched, at 0 K with static nuclei. One-shot HSE06 is HSE06's energy and levels on r²SCAN+rVV10's orbitals, without self-consistency. It hasn't been checked against measurements. A search with twice the effort, from another seed, found a lower form, by over 0.02 J/m², in 3 of 34 films with an ending or moved ions that keep their phase. The largest gain was 0.09 J/m², or 8% of their mean surface energy. The records give the forms so found, but a film with no such start may have missed as much."], "members": [{"member": "HfO2", "note": "It lies on another cut of the crystal than the one that breaks the fewest bonds, on which it ended higher or left its phase. Its cut leaves part of a rumpled layer on each face, so each of its layers here joins parts of two. Like films may lie on either cut, and a difference between them can be mainly due to that. The bare film that its change counts from lies on another cut of the crystal, so that change includes rearranging the film from one cut to the other. Its cut leaves two unlike faces.", "r²SCAN+rVV10": 1.01}, {"member": "ZrO2", "note": "It lies on another cut of the crystal than the one that breaks the fewest bonds, on which it ended higher or left its phase. Its cut leaves part of a rumpled layer on each face, so each of its layers here joins parts of two. Like films may lie on either cut, and a difference between them can be mainly due to that. The bare film that its change counts from lies on another cut of the crystal, so that change includes rearranging the film from one cut to the other. Its cut leaves two unlike faces.", "r²SCAN+rVV10": 0.89}, {"member": "Hf0.5Zr0.5O2", "note": "It lies on another cut of the crystal than the one that breaks the fewest bonds, on which it ended higher or left its phase. Its cut leaves part of a rumpled layer on each face, so each of its layers here joins parts of two. Like films may lie on either cut, and a difference between them can be mainly due to that. The bare film that its change counts from lies on another cut of the crystal, so that change includes rearranging the film from one cut to the other. Its cut leaves two unlike faces.", "r²SCAN+rVV10": 0.95}]}]}